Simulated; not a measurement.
{"material": "ZrNI on MoSe₂", "family": "stacked monolayers of unlike semiconductors", "design": {"first": "MoSe2", "second": "ZrNI"}, "what": "The band offsets of one monolayer on another. The barrier for an electron is the second sheet's conduction edge less the first's, and for a hole the first's valence edge less the second's. Where a sheet's two faces are of different elements, the one named last faces the other sheet. A polar sheet's free structure may be given either way up. No sheet's stability was tested. Structures are Cartesian, in Å.", "method": "Each free sheet is relaxed in r²SCAN+rVV10 within its structure type, after a rough relaxation in PBEsol. Its band edges against the vacuum are HSE06's, with r²SCAN's shift by spin–orbit coupling. A slightly strained common cell, relaxed in r²SCAN+rVV10, adds the dipole that joining makes. It stands for a twisted or incommensurate stack, on which the spacing and binding depend. The sheets' mixing of states and screening of each other are left out, as are excitons, and an alloy is one ordered cell. All is in VASP, without spin polarisation.", "check_against_measurements": {"summary": "No barrier for electrons was scored against a measurement in this family. Five between dichalcogenides of Mo, W or Pt were missed by 0.07 eV on average (Baranowski 2017, Li 2021, Catanzaro 2023, Zhao 2024, Zhang 2025). The one that was found for another sheet, from MoS₂ into BN, is converted from two measurements for holes that disagree (Xing 2020, Huberich 2026), and the calculation is 1.3 eV under their mean. The barrier for holes failed its check, mostly through doubtful measurements that it missed by up to 2.8 eV, as from WSe₂ into SnS₂ (Zribi 2019). It was 0.4 to 0.5 eV too small into BN from three dichalcogenides (Ulstrup 2019, Sushko 2020, Magorrian 2022), and 0.4 too large from MoSe₂ into PbI₂ (Xiao 2020). From WS₂ into GaS it is 0.97 eV, against 0.58 for stoichiometric GaS and 0.92 for a sulphur-poor film (Lu 2021). The least change below is a guess from those misses. No binding energy was checked.", "properties": {"barrier for electrons": {"bar": "unchecked", "least_change_taken_as_resolved": "0.6 eV"}}, "failed": {"barrier for holes": "an error in a change of 1.12 eV, against a bar of 0.35 and 1.07 for predicting no change, mostly through three doubtful measurements among nine"}}, "caution": "Some of these results are doubtful; see the notes after them.", "first": {"name": "MoSe2", "formula": "MoSe2", "structure_type": "trigonal prisms, like MoS₂", "edges_against_the_facing_vacuum_eV": {"r2SCAN": {"valence": -5.551, "conduction": -3.987}, "HSE06": {"valence": -5.744, "conduction": -3.84}, "HSE06_with_spin_orbit_shift": {"valence": -5.643, "conduction": -3.849}}, "edges_in_this_cell's_zone": ["K", "K"], "gap_eV": 1.795, "least_direct_gap_eV": 1.795, "vacuum_rise_from_far_to_facing_side_eV": 0.0, "before_relaxing": {"symbols": ["Se", "Mo", "Se"], "cell": [[3.3536, 0.0, 0.0], [-1.6768, 2.904303, 0.0], [0.0, 0.0, 17.349461]], "positions": [[-0.0, 1.936202, 7.0], [0.0, 0.0, 8.674731], [-0.0, 1.936202, 10.349461]]}, "relaxed": {"symbols": ["Se", "Mo", "Se"], "cell": [[3.307754, 0.0, 0.0], [-1.653877, 2.864599, 0.0], [0.0, 0.0, 17.318361]], "positions": [[-0.0, 1.909733, 7.0], [-0.0, 0.0, 8.65918], [-0.0, 1.909733, 10.318361]]}}, "second": {"name": "ZrNI", "formula": "ZrNI", "structure_type": "like β-ZrNCl", "edges_against_the_facing_vacuum_eV": {"r2SCAN": {"valence": -5.432, "conduction": -4.397}, "HSE06": {"valence": -5.728, "conduction": -4.191}, "HSE06_with_spin_orbit_shift": {"valence": -5.343, "conduction": -4.175}}, "edges_in_this_cell's_zone": ["Γ", "K"], "gap_eV": 1.168, "least_direct_gap_eV": 2.398, "vacuum_rise_from_far_to_facing_side_eV": -0.0, "before_relaxing": {"symbols": ["I", "Zr", "N", "N", "Zr", "I"], "cell": [[3.62, 0.0, 0.0], [-1.81, 3.135012, 0.0], [0.0, 0.0, 21.206068]], "positions": [[1.81, 1.045004, 7.0], [0.0, 0.0, 9.303034], [-0.0, 2.090008, 9.753034], [0.0, 0.0, 11.453034], [-0.0, 2.090008, 11.903034], [1.81, 1.045004, 14.206068]]}, "relaxed": {"symbols": ["I", "Zr", "N", "N", "Zr", "I"], "cell": [[3.727446, 0.0, 0.0], [-1.863723, 3.228063, 0.0], [0.0, 0.0, 20.955264]], "positions": [[1.863723, 1.076021, 7.0], [0.0, -0.0, 9.203664], [0.0, 2.152042, 9.609057], [0.0, -0.0, 11.346207], [0.0, 2.152042, 11.7516], [1.863723, 1.076021, 13.955264]]}}, "alignment": "type I, with both carriers lowest in ZrNI", "barriers_from_first_into_second_eV": {"electron": -0.402, "hole": -0.225}, "stack": {"principal_strains": [[-0.012, -0.012], [0.0124, 0.0124]], "spacing_A": 3.673, "rigid_binding_meV_per_A2": 15.91, "rise_of_second_sheet_by_the_dipole_eV": -0.076, "before_relaxing": {"symbols": ["Se", "Mo", "Se", "Se", "Mo", "Se", "Se", "Mo", "Se", "Se", "Mo", "Se", "I", "Zr", "N", "N", "Zr", "I", "I", "Zr", "N", "N", "Zr", "I", "I", "Zr", "N", "N", "Zr", "I"], "cell": [[6.536303, 0.0, 0.0], [-3.268151, 5.660604, 0.0], [0.0, 0.0, 27.747625]], "positions": [[-0.0, 1.886868, 7.0], [0.0, 0.0, 8.65918], [-0.0, 1.886868, 10.318361], [-1.634076, 4.717171, 7.0], [-1.634076, 2.830302, 8.65918], [-1.634076, 4.717171, 10.318361], [3.268151, 1.886868, 7.0], [3.268151, 0.0, 8.65918], [3.268151, 1.886868, 10.318361], [1.634076, 4.717171, 7.0], [1.634076, 2.830302, 8.65918], [1.634076, 4.717171, 10.318361], [-0.779384, 2.056868, 20.747625], [0.31, 3.943736, 18.543961], [1.399384, 2.056868, 18.138568], [0.31, 3.943736, 16.401418], [1.399384, 2.056868, 15.996025], [-0.779384, 2.056868, 13.792361], [2.488768, 0.17, 20.747625], [3.578151, 2.056868, 18.543961], [4.667535, 0.17, 18.138568], [3.578151, 2.056868, 16.401418], [4.667535, 0.17, 15.996025], [2.488768, 0.17, 13.792361], [2.488768, 3.943736, 20.747625], [0.31, 0.17, 18.543961], [-1.868768, 3.943736, 18.138568], [0.31, 0.17, 16.401418], [-1.868768, 3.943736, 15.996025], [2.488768, 3.943736, 13.792361]]}, "relaxed": {"symbols": ["Se", "Mo", "Se", "Se", "Mo", "Se", "Se", "Mo", "Se", "Se", "Mo", "Se", "I", "Zr", "N", "N", "Zr", "I", "I", "Zr", "N", "N", "Zr", "I", "I", "Zr", "N", "N", "Zr", "I"], "cell": [[6.536303, 0.0, 0.0], [-3.268151, 5.660604, 0.0], [0.0, 0.0, 27.936381]], "positions": [[0.001269, 1.886948, 7.0], [-3.1e-05, -0.001196, 8.673133], [0.005768, 1.885833, 10.342183], [-1.634125, 4.71627, 7.0004], [4.902763, 2.829218, 8.674288], [-1.636367, 4.713577, 10.350317], [3.268776, 1.887094, 7.000485], [3.2656, 0.001189, 8.67508], [3.269531, 1.888058, 10.353168], [1.632806, 4.718217, 7.000224], [1.636447, 2.831944, 8.673658], [1.629655, 4.721304, 10.347047], [-0.779101, 2.056897, 20.936381], [0.310603, 3.943532, 18.740454], [1.398701, 2.056746, 18.342085], [0.310207, 3.943991, 16.61553], [1.39923, 2.056773, 16.218815], [-0.785198, 2.058586, 14.0256], [2.488924, 0.170003, 20.936277], [3.578825, 2.05659, 18.741162], [4.667574, 0.169797, 18.342062], [3.576987, 2.056237, 16.617742], [4.666735, 0.17064, 16.218403], [2.490504, 0.171007, 14.017647], [2.48887, 3.943835, 20.936317], [0.310679, 0.169562, 18.740471], [-1.868943, 3.943513, 18.341937], [0.31017, 0.170026, 16.615365], [-1.869338, 3.943078, 16.217918], [2.492144, 3.941114, 14.020408]]}}, "notes_on_the_results": {"warnings": ["One barrier is too near zero for this method to settle the type of alignment."]}, "run_times": ["r²SCAN+rVV10 relaxation of a free sheet in VASP, on 10×10 k-points (3 atoms): 293 s on 16 vCPUs (Intel Xeon).", "r²SCAN and HSE06 bands of a free sheet in VASP, on 18×18 k-points (3 atoms): 258 s on 16 vCPUs (Intel Xeon).", "r²SCAN bands of a free sheet with spin–orbit coupling in VASP, on 36×36 k-points (3 atoms): 449 s on 16 vCPUs (Intel Xeon).", "r²SCAN+rVV10 relaxation of a free sheet in VASP, on 9×9 k-points (6 atoms): 434 s on 16 vCPUs (AMD EPYC).", "r²SCAN and HSE06 bands of a free sheet in VASP, on 12×12 k-points (6 atoms): 520 s on 16 vCPUs (AMD EPYC).", "r²SCAN bands of a free sheet with spin–orbit coupling in VASP, on 24×24 k-points (6 atoms): 272 s on 16 vCPUs (Intel Xeon).", "r²SCAN+rVV10 search for the stack's spacing in VASP, on 4×4 k-points (30 atoms): 747 s on 16 vCPUs (Intel Xeon).", "r²SCAN+rVV10 relaxation of the stack in VASP, on 4×4 k-points (30 atoms): 945 s on 16 vCPUs (AMD EPYC).", "r²SCAN+rVV10 energy and dipole of the stack in VASP, on 4×4 k-points (30 atoms): 331 s on 16 vCPUs (AMD EPYC).", "r²SCAN+rVV10 energy and dipole of the stack's lower sheet in VASP, on 4×4 k-points (12 atoms): 227 s on 16 vCPUs (AMD EPYC).", "r²SCAN+rVV10 energy and dipole of the stack's upper sheet in VASP, on 4×4 k-points (18 atoms): 420 s on 16 vCPUs (AMD EPYC)."]}